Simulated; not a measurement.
{"material": "amorphous SiO₂/largely crystalline HfO₂ with an oxide layer of 75% Lu and 25% Dy", "family": "dipole layers between amorphous silica and largely crystalline hafnia", "design": {"dopant": "Dy", "codopant": "Lu", "share": 75}, "added_cations_1e14_per_cm2": {"Dy": 1.81, "Lu": 5.44}, "method": "Learned potentials made this structure. NEP89 quenched the two films, and PET-MAD relaxed them, and then, with every mass set to 25 u, melted the middle of the stack at 5000 K, held it at 3200 K for 4.5 ps, cooled it to 1400 K in 9 ps and then to 100 K, and relaxed it. r²SCAN in our DFT code at 500 eV (PAW, Γ point, dipole correction) then relaxed it for up to 12 steps, towards 0.12 eV/Å. Atoms tagged 0 stayed where the potentials put them, and those tagged 2 moved as one body. The undoped stacks' and crystalline oxides' values were calculated beforehand in our DFT code, with the same PAW files. A threshold shift is the vacuum step of a blank, which is the same stack with a layer of HfO₂, less this stack's. The learned potential is poor for open 4f shells, so it melted Y in place of Dy, and only the DFT relaxation tells the two apart. There Dy is trivalent, with its 4f electrons held in the core, so their levels are left out of the gap.", "check_against_measurements": "This method missed its check: for six elements, differences between mean shifts were 0.32 V off, where 0.25 was allowed and predicting no change gives 0.44. That supports a large change's direction, and not its size. The other quantities are unchecked. Measured with Dy alone, in other stacks: about −0.25 V from a 1 nm cap, of which an unknown share reached the interface (Van Elshocht et al., Journal of Vacuum Science and Technology B 27, 209, 2009). No measured shift was compared for Lu.", "limits": "There is no silicon channel, gate metal or fixed charge, and the layer was put at the interface by hand. The potentials have no explicit long-range electrostatics. PET-MAD's energies favour large dipoles more than r²SCAN's do, so it probably exaggerates differences between layers. The slab's free faces can set its gap. The melt's height is fixed by an assumed volume for each oxide, which the added thickness mostly repeats.", "note": "This is one small glass. Its step scatters from glass to glass by 0.6 to 1.2 V, depending on the layer, so only the mean of many is a prediction. A state's shares are as our DFT code divides it among the atoms, and another division would give other shares.", "caution": "Some of these results are doubtful; see the notes after them.", "zero_of_the_shifts": "The blank only adds HfO₂ to HfO₂, which should shift nothing, yet its vacuum step lies 0.26 ± 0.05 V from that of the stack with no layer, for an unknown cause. So the zero of these shifts is unsure by about that much, and those from the blank were mostly more negative than the measured ones.", "threshold_shift_of_all_cells_V": {"mean": -0.384, "standard_error": 0.072, "cells": 127, "mean_from_the_stack_with_no_layer": -0.117}, "r2SCAN": {"vacuum_step_hafnia_less_silica_eV": -1.198, "slab_gap_eV": 3.922, "highest_filled_state_shares": {"Si": 0.02, "O": 0.9, "Hf": 0.01, "Lu": 0.07, "Dy": 0.0}, "lowest_empty_state_shares": {"Si": 0.0, "O": 0.39, "Hf": 0.61, "Lu": 0.0, "Dy": 0.0}, "threshold_shift_V": -0.719, "largest_force_left_eV_per_angstrom": 0.726, "dopants": {"Dy": {"effective_coordination_number": 5.49, "oxygen_bond_angstrom": 2.264, "share_of_its_oxygens_on_Si": 0.6, "share_of_its_oxygens_on_Hf": 0.4}, "Lu": {"effective_coordination_number": 5.56, "oxygen_bond_angstrom": 2.245, "share_of_its_oxygens_on_Si": 0.32, "share_of_its_oxygens_on_Hf": 0.72}}, "Si_O_Si_bridges": 40, "oxygens_on_one_Si": 16, "O_O_bonds": 0}, "structure_from_the_learned_potentials": {"cell_angstrom": [10.5, 10.5, 29.0], "elements": "Si Si O O Si O Si O O O O O Si O O O Si O O O O Si O O Si O O O O O Si O O O O O O Si O O Si O O O Si O O O O O O Si O Si O O O Si O Si Si O Si Si Si Si Si O Si O Si O O O O Hf O Hf O O Hf O O Hf Hf Hf O Hf Hf O Hf O O O O O O O O Hf Hf O O O Hf Hf O Hf O O O O O Hf O O Hf Hf O O O Hf O O O O O Hf O O O Hf Hf O O O O Hf Hf Hf O O O O Lu Lu Lu O O O Dy O Dy O Lu Lu O O O Lu O O O O", "tags": "11101100101010010100111100111001100011101110011100100000011110100000011022212222111112112111122221212221221222112112221111211121112221221121212111111111111111111111", "positions_angstrom": [[0.794, 0.653, 18.007], [1.651, 5.068, 10.003], [9.73, 7.796, 9.89], [8.092, 8.083, 7.735], [0.179, 2.764, 9.028], [8.316, 0.087, 14.405], [3.524, 4.917, 7.76], [3.116, 3.634, 6.816], [1.534, 6.633, 9.787], [4.098, 6.416, 5.268], [3.804, 2.969, 11.397], [0.769, 2.7, 5.839], [0.806, 7.936, 10.402], [2.774, 8.664, 6.238], [2.64, 6.227, 7.401], [7.724, 1.484, 9.632], [5.498, 5.743, 5.901], [0.322, 4.256, 9.641], [1.29, 6.825, 5.313], [4.812, 10.078, 5.832], [3.666, 0.294, 10.771], [3.413, 4.455, 11.916], [1.657, 9.237, 9.89], [5.843, 1.519, 11.749], [6.309, 0.128, 6.027], [5.06, 5.32, 7.407], [8.77, 8.207, 13.224], [4.215, 5.597, 11.076], [2.962, 4.522, 9.208], [6.863, 2.955, 7.47], [2.055, 2.389, 6.796], [5.14, 1.946, 9.246], [4.649, 7.631, 12.529], [10.346, 6.828, 7.654], [1.585, 2.335, 8.354], [8.13, 5.674, 8.748], [1.426, 10.072, 13.923], [8.787, 1.38, 10.865], [6.668, 4.22, 10.6], [6.619, 6.899, 5.845], [1.349, 0.72, 15.009], [6.702, 1.478, 16.615], [6.385, 6.879, 10.645], [3.594, 10.123, 8.268], [2.75, 7.057, 6.008], [1.008, 7.821, 12.018], [3.579, 4.681, 13.486], [8.787, 10.451, 11.661], [6.418, 1.572, 5.267], [9.166, 7.465, 5.413], [10.213, 1.675, 10.117], [3.431, 10.082, 6.661], [10.021, 4.987, 5.902], [7.791, 7.989, 6.127], [2.642, 0.963, 6.297], [6.151, 4.342, 5.293], [6.517, 0.387, 7.612], [4.79, 7.104, 11.01], [0.846, 5.459, 14.46], [3.247, 9.588, 9.738], [4.598, 1.672, 10.765], [9.66, 3.036, 7.823], [7.46, 5.585, 10.352], [9.029, 7.041, 8.574], [10.364, 6.546, 6.043], [6.956, 3.012, 5.837], [6.589, 1.735, 8.497], [8.534, 3.008, 5.44], [9.867, 3.431, 6.248], [1.842, 4.74, 11.584], [8.216, 9.72, 13.011], [7.341, 9.453, 5.574], [5.98, 7.44, 23.726], [8.372, 9.189, 21.719], [3.172, 0.439, 23.674], [4.568, 8.1, 16.267], [5.651, 2.19, 21.915], [9.789, 0.436, 22.204], [5.98, 0.44, 23.727], [3.123, 9.191, 21.717], [0.628, 5.695, 19.574], [6.709, 4.819, 13.659], [4.063, 9.362, 17.901], [3.322, 2.387, 19.657], [10.076, 4.899, 16.046], [7.124, 9.189, 23.304], [2.027, 7.146, 19.366], [5.652, 0.351, 17.954], [4.538, 7.44, 22.2], [9.754, 4.156, 20.123], [8.605, 9.187, 19.477], [6.615, 9.413, 13.023], [8.513, 5.827, 11.581], [5.651, 5.689, 21.914], [3.122, 2.191, 21.717], [0.73, 0.436, 23.73], [3.122, 5.693, 21.718], [9.863, 1.477, 17.915], [8.42, 3.941, 23.678], [8.159, 5.572, 19.512], [1.876, 5.687, 23.305], [5.98, 3.941, 23.728], [0.401, 9.188, 21.917], [4.287, 9.515, 14.815], [7.125, 5.689, 23.305], [1.875, 2.187, 23.305], [8.616, 3.584, 15.901], [7.125, 2.189, 23.305], [0.73, 3.938, 23.733], [3.171, 3.939, 23.673], [7.109, 0.207, 19.263], [3.998, 6.388, 17.424], [8.372, 2.191, 21.72], [2.781, 5.372, 15.148], [1.335, 10.043, 19.06], [3.172, 7.44, 23.676], [9.788, 7.437, 22.205], [4.539, 3.941, 22.2], [1.85, 1.929, 18.287], [2.141, 4.428, 19.301], [7.429, 7.241, 18.665], [3.724, 5.841, 19.289], [0.4, 5.688, 21.918], [4.252, 4.053, 15.957], [9.837, 5.605, 17.989], [9.708, 7.288, 20.104], [0.4, 2.188, 21.92], [6.8, 3.211, 12.382], [4.49, 3.983, 20.057], [7.334, 3.948, 18.949], [0.732, 7.437, 23.729], [1.877, 9.186, 23.304], [9.788, 3.937, 22.206], [1.072, 0.053, 16.521], [8.421, 7.44, 23.679], [8.421, 0.438, 23.677], [9.073, 9.233, 17.619], [2.998, 9.062, 19.581], [4.54, 0.441, 22.202], [2.959, 2.715, 16.613], [5.65, 9.19, 21.914], [9.556, 0.317, 20.167], [8.372, 5.692, 21.72], [1.62, 4.24, 16.478], [7.901, 7.796, 16.626], [6.044, 0.247, 14.627], [8.458, 2.125, 19.488], [6.261, 9.402, 16.614], [2.983, 7.327, 15.07], [6.118, 7.084, 15.455], [10.048, 6.499, 12.996], [4.397, 2.06, 17.942], [6.708, 7.049, 13.319], [4.109, 0.474, 20.018], [2.882, 8.7, 13.443], [6.407, 3.787, 15.549], [0.232, 1.87, 14.911], [4.077, 8.203, 10.048], [2.82, 1.476, 15.161], [8.949, 1.438, 15.928], [6.238, 2.31, 14.163], [8.571, 2.51, 12.007], [9.02, 6.409, 15.319], [4.438, 7.528, 20.106]]}, "structure_after_r2SCAN": {"cell_angstrom": [10.5, 10.5, 29.0], "elements": "Si Si O O Si O Si O O O O O Si O O O Si O O O O Si O O Si O O O O O Si O O O O O O Si O O Si O O O Si O O O O O O Si O Si O O O Si O Si Si O Si Si Si Si Si O Si O Si O O O O Hf O Hf O O Hf O O Hf Hf Hf O Hf Hf O Hf O O O O O O O O Hf Hf O O O Hf Hf O Hf O O O O O Hf O O Hf Hf O O O Hf O O O O O Hf O O O Hf Hf O O O O Hf Hf Hf O O O O Lu Lu Lu O O O Dy O Dy O Lu Lu O O O Lu O O O O", "tags": "11101100101010010100111100111001100011101110011100100000011110100000011022212222111112112111122221212221221222112112221111211121112221221121212111111111111111111111", "positions_angstrom": [[1.199, 1.022, 17.562], [1.658, 5.126, 9.966], [9.744, 7.807, 9.875], [8.092, 8.083, 7.735], [0.204, 2.824, 9.012], [8.468, -0.19, 14.171], [3.524, 4.917, 7.76], [3.116, 3.634, 6.816], [1.553, 6.687, 9.72], [4.098, 6.416, 5.268], [3.72, 3.014, 11.276], [0.769, 2.7, 5.839], [0.829, 7.988, 10.34], [2.774, 8.664, 6.238], [2.64, 6.227, 7.401], [7.758, 1.479, 9.609], [5.498, 5.743, 5.901], [0.318, 4.322, 9.621], [1.29, 6.825, 5.313], [4.812, 10.078, 5.832], [3.737, 0.278, 10.812], [3.463, 4.521, 11.806], [1.678, 9.296, 9.855], [5.694, 1.651, 12.062], [6.309, 0.128, 6.027], [5.06, 5.32, 7.407], [8.901, 8.093, 12.999], [4.215, 5.636, 10.875], [2.922, 4.501, 9.176], [6.863, 2.955, 7.47], [2.055, 2.389, 6.796], [5.214, 1.917, 9.363], [4.773, 7.609, 12.416], [10.346, 6.828, 7.654], [1.585, 2.335, 8.354], [8.13, 5.674, 8.748], [1.6, 10.222, 13.529], [8.874, 1.385, 10.793], [6.667, 4.171, 10.671], [6.619, 6.899, 5.845], [1.588, 1.074, 14.347], [7.424, 1.998, 17.078], [6.426, 6.835, 10.516], [3.594, 10.123, 8.268], [2.75, 7.057, 6.008], [1.08, 7.867, 11.938], [3.857, 4.8, 13.308], [9.054, 10.41, 11.449], [6.418, 1.572, 5.267], [9.166, 7.465, 5.413], [10.291, 1.742, 10.104], [3.431, 10.082, 6.661], [10.021, 4.987, 5.902], [7.791, 7.989, 6.127], [2.642, 0.963, 6.297], [6.151, 4.342, 5.293], [6.517, 0.387, 7.612], [4.843, 7.111, 10.898], [1.243, 5.636, 14.248], [3.275, 9.619, 9.738], [4.592, 1.71, 10.857], [9.66, 3.036, 7.823], [7.462, 5.508, 10.304], [9.029, 7.041, 8.574], [10.364, 6.546, 6.043], [6.956, 3.012, 5.837], [6.589, 1.735, 8.497], [8.534, 3.008, 5.44], [9.867, 3.431, 6.248], [1.871, 4.847, 11.558], [8.41, 9.598, 12.694], [7.341, 9.453, 5.574], [6.424, 7.74, 23.153], [8.816, 9.489, 21.145], [3.616, 0.74, 23.1], [4.858, 8.386, 15.821], [6.095, 2.49, 21.342], [10.233, 0.736, 21.631], [6.423, 0.741, 23.153], [3.567, 9.491, 21.143], [1.104, 5.913, 19.126], [6.878, 4.864, 13.755], [4.426, 9.534, 17.469], [3.833, 2.67, 19.099], [10.47, 4.993, 15.735], [7.568, 9.489, 22.73], [2.465, 7.395, 18.836], [6.061, 0.53, 17.663], [4.982, 7.74, 21.626], [10.118, 4.446, 19.559], [9.115, 9.484, 18.851], [6.816, 9.393, 12.475], [8.52, 5.758, 11.519], [6.095, 5.989, 21.341], [3.566, 2.491, 21.144], [1.174, 0.737, 23.156], [3.566, 5.993, 21.144], [10.322, 1.867, 17.331], [8.864, 4.241, 23.105], [8.654, 6.016, 18.837], [2.32, 5.987, 22.731], [6.423, 4.241, 23.154], [0.844, 9.489, 21.343], [4.376, 9.735, 14.368], [7.569, 5.989, 22.731], [2.319, 2.488, 22.731], [9.027, 3.715, 15.537], [7.568, 2.489, 22.731], [1.174, 4.238, 23.159], [3.615, 4.24, 23.099], [7.476, 0.14, 18.967], [4.375, 6.514, 16.869], [8.816, 2.491, 21.146], [3.196, 5.519, 15.036], [1.669, 10.207, 18.416], [3.616, 7.74, 23.102], [10.232, 7.738, 21.631], [4.983, 4.241, 21.627], [2.245, 2.22, 18.02], [2.617, 4.681, 18.876], [8.072, 7.702, 17.92], [4.18, 6.076, 18.777], [0.844, 5.988, 21.344], [4.575, 4.097, 15.715], [10.382, 5.908, 17.537], [10.173, 7.6, 19.548], [0.843, 2.488, 21.346], [6.942, 3.295, 12.565], [5.029, 4.269, 19.464], [7.753, 4.546, 17.971], [1.176, 7.738, 23.156], [2.32, 9.487, 22.73], [10.232, 4.238, 21.632], [1.851, 0.786, 16.05], [8.865, 7.74, 23.106], [8.865, 0.738, 23.104], [9.458, 9.858, 16.933], [3.321, 9.267, 19.061], [4.983, 0.741, 21.628], [3.238, 2.67, 16.066], [6.094, 9.491, 21.34], [10.018, 0.692, 19.558], [8.816, 5.992, 21.146], [1.969, 4.226, 16.133], [8.382, 8.396, 15.766], [6.096, 0.31, 13.882], [8.782, 2.412, 18.792], [6.48, 9.961, 16.03], [3.216, 7.514, 14.847], [6.474, 7.528, 15.079], [10.248, 6.385, 12.832], [4.77, 2.126, 17.347], [6.883, 6.974, 13.037], [4.608, 0.751, 19.488], [2.931, 8.722, 13.156], [6.852, 3.887, 15.877], [0.231, 1.924, 14.289], [4.101, 8.231, 9.989], [2.962, 2.004, 14.214], [9.054, 1.476, 15.498], [6.98, 2.256, 14.406], [8.594, 2.439, 11.978], [9.374, 6.512, 14.994], [4.882, 7.785, 19.543]]}, "notes_on_the_results": {"known_limit": "Where our DFT code holds a lanthanide's 4f shell in the core, it uses pslibrary's PAW files with an added f projector. That projector was set by agreement with VASP, so a repeat in VASP isn't wholly independent. "}, "run_times": ["melt and quench of 2 cells with the learned potential PET-MAD, 64 runs (164 atoms): 2,667 to 5,602 s each on 4 vCPUs (AMD EPYC, Intel Xeon).", "r²SCAN relaxation in our DFT code, 127 runs (164 atoms): 112 to 2,844 s each on 16 vCPUs (AMD EPYC, Intel Xeon).", "HSE06 single point in our DFT code, 4 runs (164 atoms): 563 to 2,771 s each on 16 vCPUs (AMD EPYC, Intel Xeon)."]}